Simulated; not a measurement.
{"formula": "CuMnSbO6", "space_group": "P4_2nm", "property": "Bader charges", "method": {"name": "r²SCAN+U (U = 3 eV on Cu and 1.7 eV on Mn), with Bader's analysis of the density", "program": "our DFT code", "known_error": "In our tests on over 100 crystals, our DFT code's and VASP's mean charges of an element differed by 0.01 e in the median, and by about 0.3 e at most, in perchlorates, where our DFT code's match a calculation with all the electrons."}, "notes": ["A Bader charge is not an oxidation state: in a salt it's usually smaller, and in an alloy it also counts how the atoms share the space.", "Our own script averages the atoms' charges, and gives any maximum of the density on a bond between two like atoms of a non-metal or metalloid to those atoms.", "The values leave out spin–orbit coupling.", "The remaining notes are on the crystal's structure and ground state.", "In our tests on ten oxides and oxychlorides of divalent Cu, the gap in r²SCAN with a U missed measured ones by 0.4 eV on average, and was from 1.0 too narrow to 0.4 too wide.", "r²SCAN+U can choose the wrong magnetic order, or give one to a crystal that really has none.", "Where Cu is beyond divalent, the gap and the moments can be false: r²SCAN with a U gave both to LaCuO₃, whose films are paramagnetic metals (Wang et al., arXiv:2504.07369, 2025)."], "caution": "The crystal's structure or ground state is in some doubt; see the notes after the results.", "structure": {"cell": {"a": 4.518, "c": 8.989}, "sites": [["Cu", "2a", 0, 0, 0], ["Mn", "2a", 0, 0, 0.332], ["Sb", "2a", 0, 0, 0.6674], ["O", "4c", 0.1894, 0.1894, 0.1717], ["O", "4c", 0.1918, 0.1918, 0.495], ["O", "4c", 0.2014, 0.2014, 0.8332]], "relaxed_in": "r²SCAN+U (U = 3 eV on Cu and 1.7 eV on Mn)", "starting_structure": "a calculated one from the Alexandria database"}, "values": {"mean_charges_e": {"Cu": 1.53, "Mn": 2.07, "Sb": 3.1, "O": -1.12}, "mean_basin_volumes_Å3": {"Cu": 7.5, "Mn": 6.7, "Sb": 8.8, "O": 11.4}}, "ground_state": {"method": "r²SCAN+U", "program": "our DFT code", "energy_above_hull_meV_per_atom": 61, "magnetic_order": "antiferromagnetic"}, "notes_on_the_results": {"notes": ["The remaining notes are on the crystal's structure and ground state.", "In its magnetic order, a distortion shifts atoms by up to 0.02 Å, which is averaged out in the structure that is given."]}, "run_times": {"this_property": ["Our DFT code, r²SCAN+U single point with Bader charges (36 atoms, 112 k-points, spin-polarised): 75 s on 16 vCPUs (AMD EPYC)."]}}